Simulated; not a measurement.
{"formula": "SmTiO3", "space_group": "Pnma", "property": "surface energy and band edges", "of": {"face": "(0 1 0)", "termination": "half a plane of SmO, with O at 1.52 Å beneath it as cut"}, "method": {"name": "r²SCAN+U (U = 1.4 eV on Ti) on a slab, with HSE06 for the band edges that are marked so", "program": "our DFT code", "known_error": "Magnets with a gap are untested, and on ten faces of other crystals ionisation energies were on average 0.8 eV too low in r²SCAN and 0.4 eV off in HSE06, and up to 1.7 and 1.1 too low. No slab in those tests had a U."}, "notes": ["The slab was started in the crystal's magnetic order, and no other was tried at the face.", "The band edges are the crystal's own, and leave out the face's states in the gap.", "The moments are sizes, for each element's outermost atoms, however deep those lie. Each is within a sphere whose radius is about 0.4 of its atom's shortest bond, so a change in that bond at the face changes the value by that alone.", "The cut leaves half of one plane on each side, and a face that ends in a whole plane can have very different values.", "The cut breaks 25.6 Sm–O (2.35 to 2.70 Å) and 6.4 Ti–O (2.03 Å) bonds per nm², for the two new faces together.", "The band edges leave out the 4f levels of Sm, which may really lie in the gap and set the ionisation energy or the affinity.", "The slab is bare and stoichiometric. A learned potential (PET-OMat) chose its cut and starting positions, from which r²SCAN+U relaxed it, with its middle held. A reconstruction may have been missed.", "The remaining notes are on the crystal's structure and ground state.", "Sm is calculated as trivalent, with its 4f electrons held in the core, so their moment and levels are left out. Its PAW file is pslibrary's, regenerated with an added f projector that was set by agreement with VASP.", "Sm's empty 4f level may really lie below the conduction band, and narrow the gap.", "r²SCAN+U can choose the wrong magnetic order, or give one to a crystal that really has none.", "A U can give moments to a compound with one d electron that really has none, as it does the metal SrVO₃, and VO₂, whose ions really pair."], "caution": "Some of these results are doubtful; see the notes after them.", "values": {"surface_energy_J_per_m2": 2.06, "ionisation_energy_eV": 2.48, "electron_affinity_eV": 1.38, "ionisation_energy_hse06_eV": 2.95, "electron_affinity_hse06_eV": 0.91, "gap_at_face_eV": 0.51, "empty_surface_states_below_conduction_bottom_eV": 0.59, "tensile_surface_stress_averaged_over_directions_N_per_m": 2.1, "outer_atoms_move_out_from_slab_middle_A": {"Sm": -0.31, "O": -0.11}, "moment_within_spheres_of_topmost_atoms_μB": {"Ti": {"least": 0.05, "greatest": 0.77}}, "their_moment_within_spheres_in_the_crystal_μB": {"Ti": 0.68}}, "structure": {"cell": {"a": 5.774, "b": 7.699, "c": 5.422}, "sites": [["Sm", "4c", 0.0712, 0.25, 0.4787], ["Ti", "4a", 0, 0, 0], ["O", "4c", 0.4668, 0.25, 0.6108], ["O", "8d", 0.1937, 0.5524, 0.6955]], "relaxed_in": "r²SCAN+U (U = 1.4 eV on Ti)", "starting_structure": "a calculated one from the Materials Project", "slab": {"atoms": 60, "thickness_A": 23.1, "surface_cell": {"a": 5.42, "b": 5.77, "gamma": 90.0}}}, "ground_state": {"method": "r²SCAN+U", "program": "our DFT code", "energy_above_hull_meV_per_atom": 0, "magnetic_order_without_4f_moments": "ferromagnetic"}, "notes_on_the_results": {"notes": ["Those differ slightly, which adds to the error of any difference between the runs, and can by itself fail a check.", "In HSE06 the crystal and the slab may have their open shells in different states, so its band edges are less sure.", "In the slab's middle, the orbitals that have a U started from the crystal's own filling. Near its faces they went on from a thinner slab's, which had started from that too. The free atoms were slightly shaken. Some or all of the outer Ti ions ended in another filling than the crystal's. The outer ions' other fillings weren't searched, and one may lie lower.", "Another cut of this face, which the learned potential puts about as low or lower, wasn't calculated to the end or failed a check.", "The remaining notes are on the crystal's structure and ground state.", "The lowest calculated mixture of competing phases rests on the fitted energy of Ti, with which that metal's compounds are usually off by 0.1 eV for each of its atoms, and seldom by over 0.3. Alloys and other metal-rich compounds of Ti are left out in r²SCAN+U, and one of them might lower the mixture."]}, "run_times": {"this_property": ["The learned potential PET-OMat, first guess at the structure, which DFT may not use (20 atoms): 15 s on 4 vCPUs (AMD EPYC).", "The learned potential PET-OMat, screening and relaxations of candidate slabs, 4 runs: from 86 s (at most 96 atoms, 1 face) to 4.3 min (at most 96 atoms, 12 faces) on 16 vCPUs (AMD EPYC), summing to 9.9 min.", "Our DFT code, r²SCAN+U relaxation in a fixed cell, 10 runs (spin-polarised): from 26 s (20 atoms, 60 k-points, 5 steps) to 3.8 min (60 atoms, 20 k-points, cell with vacuum, 7 steps) on 16 vCPUs (AMD EPYC), summing to 17 min.", "Our DFT code, r²SCAN+U single point, 3 runs (20 atoms, spin-polarised): from 15 s (60 k-points) to 34 s (4×4×4 k-mesh) on 4 vCPUs (AMD EPYC), summing to 65 s.", "Our DFT code, r²SCAN+U single point, 12 runs (spin-polarised): from 17 s (20 atoms, 150 k-points) to 25 min (60 atoms, 100 k-points, cell with vacuum) on 16 vCPUs (AMD EPYC), summing to 36 min.", "Our DFT code, r²SCAN+U single point with band energies, 3 runs (60 atoms, spin-polarised, cell with vacuum): from 2.7 min (12 k-points, bands at 29 k-points) to 4.9 min (30 k-points, bands at 38 k-points) on 16 vCPUs (AMD EPYC), summing to 10 min.", "Our DFT code, r²SCAN+U single point with band energies (20 atoms, 36 k-points, bands at 1 k-point, spin-polarised): 13 s on 4 vCPUs (AMD EPYC).", "Our DFT code, HSE06 single point with band energies (20 atoms, 36 k-points, bands at 1 k-point, spin-polarised): 3.6 min on 16 vCPUs (AMD EPYC).", "Our DFT code, HSE06 single point, 3 runs (40 atoms, spin-polarised, cell with vacuum): from 31 min (6 k-points) to 62 min (9 k-points) on 16 vCPUs (AMD EPYC), summing to 2.2 h.", "Our DFT code, r²SCAN+U single point (60 atoms, 16 k-points, spin-polarised, cell with vacuum): 4.5 min on 32 vCPUs (Intel Xeon).", "Together these used 57 vCPU-hours.", "These runs were for 4 cuts of its faces together."]}}